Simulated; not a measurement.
{"formula": "K2AgAl3F12", "space_group": "R-3m", "property": "electric field gradients and quadrupole couplings", "method": {"name": "r²SCAN", "program": "dft", "known_error": "In our tests on 74 crystals, 83 quadrupole couplings of various elements lay typically 10% from the measured ones, and within 25% four times in five, though small ones can be far off."}, "notes": ["The gradients are for atoms at rest. Vzz is the tensor's principal value of largest size. A coupling is the size of eQVzz/h, for the isotope's tabulated quadrupole moment Q (Stone, IAEA, INDC(NDS)-0833, 2021). A site's number counts its element's sites in the structure's order.", "The remaining notes are on the crystal's structure and ground state.", "r²SCAN puts Cu's and Ag's filled d levels too high, so such a compound's gap is typically 1 to 2 eV too narrow, and can close."], "values": {"sites": {"K": {"Vzz_1e21_V_per_m2": -0.99, "asymmetry": 0.0, "isotope": "39K", "quadrupole_coupling_size_MHz": 1.44, "highest_NQR_line_MHz": 0.72}, "Ag": {"Vzz_1e21_V_per_m2": 6.23, "asymmetry": 0.0}, "Al": {"Vzz_1e21_V_per_m2": -2.81, "asymmetry": 0.01, "Vzz_axis": "towards a neighbouring F", "isotope": "27Al", "quadrupole_coupling_size_MHz": 9.96, "highest_NQR_line_MHz": 2.99}, "F1": {"Vzz_1e21_V_per_m2": 9.63, "asymmetry": 0.4}, "F2": {"Vzz_1e21_V_per_m2": 6.23, "asymmetry": 0.39}}}, "structure": {"cell": {"a": 6.997, "c": 17.165}, "sites": [["K", "6c", 0, 0, 0.3771], ["Ag", "3a", 0, 0, 0], ["Al", "9d", 0.5, 0, 0.5], ["F", "18h", 0.1261, 0.8739, 0.1574], ["F", "18h", 0.1508, 0.8492, 0.7316]], "relaxed_in": "r²SCAN", "starting_structure": "a calculated one from the Alexandria database"}, "ground_state": {"method": "r²SCAN", "program": "dft", "energy_above_hull_meV_per_atom": 11, "magnetic_order": "none"}, "notes_on_the_results": {"notes": ["Among the atoms of Al, Vzz lies along 3 different directions.", "By Löwdin's projections, Al's p orbital along the axis of Vzz holds 0.37 electrons, and the two across it 0.37 each on average. These counts move charge from anions to cations, so they compare only between sites with like neighbours, and to about 0.03 electron. In our tests an imbalance of under 0.2 electron followed the gradient poorly."]}, "run_times": {"this_property": ["r²SCAN single point with electric field gradients (18 atoms, 196 k-points): 16 s on 4 vCPUs (Intel Xeon).", "r²SCAN single point (18 atoms, 196 k-points): 26 s on 4 vCPUs (Intel Xeon).", "Together these used 2.8 vCPU-minutes."]}}